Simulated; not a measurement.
{"formula": "Y6CrTe2", "space_group": "P-62m", "property": "orbital make-up of the electronic states", "method": {"name": "r²SCAN+rVV10, with Löwdin's projections of the states", "program": "our DFT code", "known_error": "In our tests on 61 crystals, our DFT code and VASP agreed within 0.05 eV on a centre and 1 point on a share nine times in ten, but another choice of orbitals often changes a share by 10 to 60% of itself, and typically moves a centre by 0.1 eV, or by 0.3 for an early metal's d and 0.7 for a metal's p."}, "notes": ["Our DFT code projects the states on free atoms' orbitals, made orthogonal by Löwdin's method, and our own script averages over energy, so counts and shares are approximate.", "A shell's centre is the mean energy of the middle 80% of its filled states, over all its element's atoms, and its marks are the means around their 10% and 90% points. Its count includes its share of the bonds, so a formally empty shell has one too.", "Energies are from the Fermi level, and states are counted down to −17 eV. A shell may have gaps between its marks, so its centre is a mean and needn't be a level. Weight in a distant band can pull a mark far out, and the centre too.", "Densities of states are of both spins, and are converged to about 5%, except beside narrow peaks and in dips. Those at the Fermi level are averaged over about 0.1 eV, so beside a steep edge they take in its tail.", "The rest of the states lies in shells that aren't named, such as most elements' outer s, or in no orbital, as between the atoms. Most metals' empty p shells aren't projected on, so their neighbours' counts and shares take in part of that weight.", "The d shell of Y is wide enough to take in part of the neighbours' states, so its weight in the filled states and at the Fermi level can be too high.", "These states are calculated without spin–orbit coupling, which would split Te 5p.", "The remaining notes are on the crystal's structure and ground state.", "r²SCAN+rVV10 can give a metal moments that are too large, or that the real one lacks, and can choose the wrong order.", "r²SCAN puts the magnetic metals Cr, Fe and Co too low in energy beside many of their compounds, so this crystal's energy above the hull may be too high."], "values": {"filled_shells": {"Y 4d": {"electrons_per_atom": 2.2, "centre_eV": -1.47, "lower_mark_eV": -5.1, "upper_mark_eV": -0.2}, "Cr 3d": {"electrons_per_atom": 4.9, "centre_eV": -1.94, "lower_mark_eV": -2.2, "upper_mark_eV": -0.8}, "Te 5s": {"electrons_per_atom": 1.6, "centre_eV": -12.59, "lower_mark_eV": -12.8, "upper_mark_eV": -11.9}, "Te 5p": {"electrons_per_atom": 4.4, "centre_eV": -4.43, "lower_mark_eV": -5.3, "upper_mark_eV": -2.9}}, "states_at_the_fermi_level_per_eV_per_atom": 0.62, "mean_states_per_eV_per_atom_in_ranges_from_the_fermi_level": {"−1.5 to 0 eV": 0.91, "−0.3 to 0 eV": 0.84, "0 to 0.3 eV": 0.57, "0 to 1.5 eV": 0.83}, "shares_at_the_fermi_level_percent": {"Y 4d": 79, "Cr 3d": 5, "Te 5p": 2, "the rest": 14}, "states_at_the_fermi_level_per_eV_per_atom_of_its_element": {"Y 4d": 0.74, "Cr 3d": 0.26, "Te 5s": 0.006, "Te 5p": 0.053}}, "structure": {"cell": {"a": 8.28, "c": 4.208}, "sites": [["Y", "3f", 0.402, 0, 0], ["Y", "3g", 0.7558, 0, 0.5], ["Cr", "1a", 0, 0, 0], ["Te", "2d", "1/3", "2/3", 0.5]], "relaxed_in": "r²SCAN+rVV10", "starting_structure": "a calculated one from the Alexandria database"}, "ground_state": {"method": "r²SCAN+rVV10", "program": "our DFT code", "energy_above_hull_meV_per_atom": 44, "magnetic_order": "antiferromagnetic"}, "notes_on_the_results": {"notes": ["Within 1.5 eV of the Fermi level the density of states, per eV and atom and averaged over about 0.1 eV, is highest (1.22) at −0.75 eV. It stays above half of that from −1.43 to +0.03 eV. Within 1.5 eV of the Fermi level it is lowest (0.40) at the lower end of that range."]}, "run_times": {"this_property": ["Our DFT code, r²SCAN+rVV10 single point with density of states (18 atoms, 5×5×5 k-mesh, 648-point k-mesh for the density of states, spin-polarised): 82 s on 16 vCPUs (AMD EPYC)."]}}